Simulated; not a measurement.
{"formula": "Mg6PdIn", "space_group": "P4/mmm", "property": "plasma frequency and Fermi velocity", "method": {"name": "r²SCAN", "program": "The DFT code and BoltzTraP2 26.3.1", "known_error": "In our tests on 28 metals, its plasma frequencies missed the measured ones by 13% in the median and were mostly too high, most of all in the magnets Fe and FeSn, at 1.7 and 2.6 times the measured."}, "notes": ["BoltzTraP2 interpolated the bands from 312 irreducible k-points. The sums over the Fermi surface are at 300 K, without spin–orbit coupling. The plasma frequency is Drude's, unscreened. All electrons are taken to have one mean free path λ, which isn't calculated. Correlations that make electrons heavier are left out."], "values": {"plasma_frequency_eV": 6.34, "rms_fermi_velocity_1e5_m_per_s": 10.2, "resistivity_times_mean_free_path_1e-16_ohm_m2": 13.2, "lowest_plasma_frequency_eV": 6.11, "highest_plasma_frequency_eV": 6.45, "resistivity_times_mean_free_path_along_best_axis_1e-16_ohm_m2": 12.7, "resistivity_times_mean_free_path_along_worst_axis_1e-16_ohm_m2": 14.2}, "structure": {"cell": {"a": 4.34, "c": 8.518}, "sites": [["Mg", "1a", 0, 0, 0], ["Mg", "1b", 0, 0, 0.5], ["Mg", "4i", 0, 0.5, 0.2312], ["Pd", "1c", 0.5, 0.5, 0], ["In", "1d", 0.5, 0.5, 0.5]], "relaxed_in": "r²SCAN", "starting_structure": "a calculated one from the Alexandria database"}, "ground_state": {"method": "r²SCAN", "program": "dft", "energy_above_hull_meV_per_atom": 45, "magnetic_order": "none"}, "notes_on_the_results": {"notes": ["The plasma frequency is 6.45 eV in the ab plane and 6.11 along c, with a root mean square of 6.34. On their own k-mesh, these sums have 0.30 states per eV and atom at the Fermi level.", "The resistivity times λ is 12.7 × 10⁻¹⁶ Ω m² in the ab plane and 14.2 along c, with a harmonic mean of 13.2."]}, "run_times": {"this_property": ["r²SCAN single point with band energies, 2 runs (8 atoms, 294 k-points): 11 s (bands at 60 k-points) and 13 s (bands at 135 k-points) on 4 vCPUs (AMD EPYC).", "r²SCAN single point with band energies, 3 runs (8 atoms, 294 k-points): from 7 s to 9 s (both of those: bands at 320 k-points) on 16 vCPUs (AMD EPYC), summing to 24 s.", "BoltzTraP2, band interpolation and Boltzmann transport, 3 runs (8 atoms, 8 bands): from 30 s (60 irreducible k-points) to 34 s (312 irreducible k-points) on 4 vCPUs (Intel Xeon), summing to 94 s.", "Together these used 14 vCPU-minutes."]}}